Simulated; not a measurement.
{"formula": "Cs3Er(AsO4)2", "space_group": "P-3m1", "property": "effective masses", "method": {"name": "r²SCAN without spin–orbit coupling or phonons, as the bare bands' conductivity masses, averaged over each edge's carriers at 300 K", "program": "Our DFT code and BoltzTraP2 26.3.1"}, "notes": ["A carrier's mass is the harmonic mean over directions.", "The distance to the next band is the least at one k-point, among the states within 0.1 eV of the edge.", "Real 4f levels, which are left out, can lie within the gap, and then take the place of a band edge.", "The remaining notes are on the crystal's structure and ground state.", "Er is calculated as trivalent, with its 4f electrons held in the core, so their moment and levels are left out. Its PAW file is pslibrary's, regenerated with an added f projector that was set by agreement with VASP.", "The gap in r²SCAN is usually too narrow, but the 4f levels that are left out, above all Pr's and Tb's, can really lie inside a wide gap, and make the real one narrower still."], "caution": "Some of these results are doubtful; see the notes after them.", "values": {"electron_mass_mₑ": 0.44, "electron_masses_by_direction_mₑ": {"in the ab plane": 0.41, "along c": 0.5}, "electron_density_of_states_mass_mₑ": 0.43, "effective_density_of_conduction_states_at_300_K_per_cm3": 7.1e+18, "conduction_bottom_at": "Γ", "distance_to_the_next_conduction_band_eV": 1.36, "hole_mass_mₑ": 6.0, "hole_masses_by_direction_mₑ": {"in the ab plane": 8.3, "along c": 3.9}, "hole_density_of_states_mass_mₑ": 12, "effective_density_of_valence_states_at_300_K_per_cm3": 1e+21, "valence_top_at": "A", "distance_to_the_next_valence_band_eV": 0.0}, "structure": {"cell": {"a": 5.942, "c": 8.617}, "sites": [["Cs", "1a", 0, 0, 0], ["Cs", "2d", "1/3", "2/3", 0.241], ["Er", "1b", 0, 0, 0.5], ["As", "2d", "1/3", "2/3", 0.7122], ["O", "2d", "1/3", "2/3", 0.9057], ["O", "6i", 0.1774, 0.8226, 0.6472]], "relaxed_in": "r²SCAN", "starting_structure": "a calculated one from the Alexandria database"}, "ground_state": {"method": "r²SCAN", "program": "our DFT code", "energy_above_hull_meV_per_atom": 0, "magnetic_order_without_4f_moments": "none"}, "notes_on_the_results": {"notes": ["Two bands meet at the valence top, to within 5 meV."], "on_the_method": {"known_error": "We have no test on bands as narrow as its holes', whose masses depend strongly on the functional, and whose real carriers often hop as small polarons."}}, "run_times": {"this_property": ["Our DFT code, r²SCAN single point with band energies (14 atoms, 36 k-points, bands at 31 k-points): 18 s on 4 vCPUs (Intel Xeon).", "Our DFT code, r²SCAN single point with band energies, 4 runs (14 atoms, 36 k-points): from 12 s (bands at 75 k-points) to 46 s (bands at 320 k-points) on 16 vCPUs (Intel Xeon), summing to 87 s.", "BoltzTraP2, band interpolation and Boltzmann transport (14 atoms, 6 bands, 254 irreducible k-points): 4 s on 4 vCPUs (AMD EPYC).", "Together these used 25 vCPU-minutes."]}}